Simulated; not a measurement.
{"formula": "Zr4NbTe4", "space_group": "I4/m", "property": "plasma frequency and Fermi velocity", "method": {"name": "r²SCAN", "program": "The DFT code and BoltzTraP2 26.3.1", "known_error": "In our tests on 28 metals, its plasma frequencies missed the measured ones by 13% in the median and were mostly too high, most of all in the magnets Fe and FeSn, at 1.7 and 2.6 times the measured."}, "notes": ["BoltzTraP2 interpolated the bands from 353 irreducible k-points. The sums over the Fermi surface are at 300 K, without spin–orbit coupling. The plasma frequency is Drude's, unscreened. All electrons are taken to have one mean free path λ, which isn't calculated. Correlations that make electrons heavier are left out."], "structure": {"cell": {"a": 10.719, "c": 3.898}, "sites": [["Zr", "8h", 0.3145, 0.377, 0], ["Nb", "2a", 0, 0, 0], ["Te", "8h", 0.0561, 0.2803, 0]], "relaxed_in": "r²SCAN", "starting_structure": "a calculated one, made by putting other elements into a structure from the Materials Project or the Crystallography Open Database and relaxing it with the learned potential PET-OMat"}, "values": {"plasma_frequency_eV": 2.33, "rms_fermi_velocity_1e5_m_per_s": 3.38, "resistivity_times_mean_free_path_1e-16_ohm_m2": 32.6, "lowest_plasma_frequency_eV": 2.01, "highest_plasma_frequency_eV": 2.87, "resistivity_times_mean_free_path_along_best_axis_1e-16_ohm_m2": 21.7, "resistivity_times_mean_free_path_along_worst_axis_1e-16_ohm_m2": 43.6}, "ground_state": {"method": "r²SCAN", "program": "dft", "energy_above_hull_meV_per_atom": 0, "magnetic_order": "none"}, "notes_on_the_results": {"notes": ["The plasma frequency is 2.01 eV in the ab plane and 2.87 along c, with a root mean square of 2.33. On their own k-mesh, these sums have 0.45 states per eV and atom at the Fermi level.", "The resistivity times λ is 43.6 × 10⁻¹⁶ Ω m² in the ab plane and 21.7 along c, with a harmonic mean of 32.6."]}, "run_times": {"this_property": ["r²SCAN single point with band energies (9 atoms, 192 k-points, bands at 53 k-points): 22 s on 4 vCPUs (AMD EPYC).", "r²SCAN single point with band energies, 4 runs (9 atoms, 192 k-points): from 9 s (bands at 143 k-points) to 16 s (bands at 353 k-points) on 16 vCPUs (AMD EPYC), summing to 53 s.", "BoltzTraP2, band interpolation and Boltzmann transport, 3 runs (9 atoms): from 3 s (4 bands, 53 irreducible k-points) to 4 s (4 bands, 353 irreducible k-points) on 4 vCPUs (AMD EPYC), summing to 11 s.", "Together these used 16 vCPU-minutes."]}}